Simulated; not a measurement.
{"formula": "YCuTeS", "space_group": "R-3m", "property": "spin–orbit splittings at the band edges", "method": {"name": "r²SCAN with spin–orbit coupling", "program": "dft", "known_error": "In our tests on 11 semiconductors with no atom heavier than tellurium, r²SCAN's split-off energies were typically 5% under the measured ones (in Carrier and Wei, arXiv:cond-mat/0403409), while its gaps are usually too narrow, and its spin splittings have had only one test against measurement (Sakano et al., arXiv:1205.3005)."}, "notes": ["The bands, and so the gap, were made self-consistent with spin–orbit coupling, with no atom moved.", "The crystal has an inversion, which with time reversal keeps every level twofold, so no band's spins are split.", "Coordinates of k are in the reciprocal axes of the conventional cell.", "The remaining notes are on the crystal's structure and ground state.", "r²SCAN puts Cu's and Ag's filled d levels too high, so such a compound's gap is typically 0.6 to 1.1 eV too narrow, and can close.", "With spin–orbit coupling a gap in r²SCAN is usually too narrow, so it needn't be nearer the real one than the gap without."], "structure": {"cell": {"a": 4.392, "c": 34.025}, "sites": [["Y", "6c", 0, 0, 0.1128], ["Cu", "6c", 0, 0, 0.3077], ["Te", "6c", 0, 0, 0.3848], ["S", "6c", 0, 0, 0.1967]], "relaxed_in": "r²SCAN", "starting_structure": "a calculated one from the Alexandria database"}, "values": {"r²SCAN_gap_without_the_coupling_eV": 1.37, "r²SCAN_gap_with_the_coupling_eV": 1.21, "valence_top_at": "zone-boundary point k = (0, 0, 1.5)", "conduction_bottom_at": "near k = (0.29, 0.29, 0)", "valence_spin_splitting_meV": 0, "valence_spin_splitting_coefficient_α_eV_Å": 0, "conduction_spin_splitting_meV": 0, "conduction_spin_splitting_coefficient_α_eV_Å": 0}, "ground_state": {"method": "r²SCAN", "program": "dft", "energy_above_hull_meV_per_atom": 80, "magnetic_order": "none"}, "notes_on_the_results": {"notes": ["Without the coupling, neither edge is a threefold level that lies clear of the other bands, so no split-off energy is given.", "The remaining notes are on the crystal's structure and ground state.", "Another structure of this formula, one built by analogy with a form of LaCuTeS, in space group P2_1/c, lies 45 meV per atom below the crystal."]}, "run_times": {"this_property": ["r²SCAN+SOC single point with band energies (8 atoms, 64 k-points, with a search for the band edges over many further k-points): 6 s on 16 vCPUs (AMD EPYC)."]}}